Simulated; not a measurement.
{"formula": "Cs2SnP2Se6", "space_group": "P2_1/c", "property": "an insulator's band gap by Slater's half-occupation idea, a semilocal stand-in for GW", "method": {"name": "the DFT-1/2 method, starting from the crystal as relaxed in r²SCAN+rVV10", "program": "VASP 6.6.1; Quantum ESPRESSO 7.5 for the free atoms' tabulated potentials", "run_in": "PBEsol-1/2", "in_general": "Ferreira, Marques and Teles's method (2008) adds to PBEsol the change in an atom's potential on losing half an electron, cut off to give the widest gap. It is self-consistent, without spin–orbit coupling. Against Tran and Blaha's measured gaps (2017), ours average 0.3 eV too wide for 32 semiconductors (at worst 1.0), and too narrow for five wide-gap oxides (0.5), seven wide-gap halides (1.0), and copper(I) oxide and halides (0.9). Quantum ESPRESSO's atomic code gives that change in the potential, and VASP the levels. Our own scripts trim the change, add it to the PAW data, choose the shells and radii, and find the band edges.", "caveats": ["Its base functional and its rule for d shells were kept here partly because the alternatives overshot measured gaps further, and this crystal may have been among those compared."]}, "caution": "Some of these results are doubtful; see the notes after them.", "values": {"band_gap_in_PBEsol-1/2_in_eV": 2.48, "excess_of_the_least_direct_gap_over_the_band_gap_in_PBEsol-1/2_in_eV": 0.03}, "structure": {"cell": {"a": 10.08, "b": 12.77, "c": 11.274, "beta": 94.26}, "sites": [["Cs", "4e", 0.1093, 0.1628, 0.1012], ["Cs", "4e", 0.3426, 0.6549, 0.8418], ["Sn", "4e", 0.2871, 0.0254, 0.7242], ["P", "4e", 0.0165, 0.0408, 0.4125], ["P", "4e", 0.4684, 0.5797, 0.4648], ["Se", "4e", -0.0038, 0.582, 0.7743], ["Se", "4e", 0.1532, 0.65, 0.1138], ["Se", "4e", 0.2073, 0.1163, 0.4279], ["Se", "4e", 0.2484, 0.564, 0.4421], ["Se", "4e", 0.4621, 0.1976, 0.91], ["Se", "4e", 0.4559, 0.0946, 0.2106]], "relaxed_in": "r²SCAN+rVV10", "starting_structure": "a measured one from the Crystallography Open Database"}, "notes_on_the_results": {"notes": ["Band gap in PBEsol-1/2, by VASP, on the structure that r²SCAN+rVV10 gave: 2.48 eV, indirect, from a point near k = (0.43, 0, 0.1) to Γ. At their nearest, the two edges' k-points lie 0.28 Å⁻¹ apart. The least direct gap is 2.51 eV, at Γ. Here k is in the reciprocal axes of the conventional cell.", "In plain PBEsol, the valence top's projection on the atoms' orbitals is 74% Se p and 16% Sn s. Sn 5s held at least a quarter of the top at a later stage, once another shell had been corrected. Half an electron was taken from each of Se 4p and Sn 5s.", "The radii were scanned on a coarser k-mesh, where plain PBEsol gives a gap of 1.85 eV. Each shell was scanned with the other kept shells corrected. With Se 4p's potential cut off at 1.54, 1.80 and 2.11 Å, the gap is 2.39, 2.50 and 2.40 eV, against 1.94 without it, so 1.81 Å was taken, at the peak of a curve through those. With Sn 5s's potential cut off at 1.45, 1.70 and 1.99 Å, the gap is 2.49, 2.50 and 2.50 eV, against 2.28 without it, so 1.72 Å was taken, at the peak of a curve through those.", "With the correction, the projection is 83% Se p at the valence top, and 47% Se p and 37% P s at the conduction bottom. Both edges have much Se p in them. The correction lowers all of a shell's orbitals alike, so the method is unreliable for such a gap.", "Band gap in r²SCAN+rVV10 itself, by our DFT code in the ground state: 2.21 eV, direct, at Γ."], "on_the_method": {"caveats": ["With the correction, the projection is 83% Se p at the valence top, and 47% Se p and 37% P s at the conduction bottom. Both edges have much Se p in them. The correction lowers all of a shell's orbitals alike, so the method is unreliable for such a gap."]}}, "run_times": {"this_calculation": ["VASP, PBEsol-1/2 ground state and band-edge search, with the coarser runs that choose the correction (44 atoms, 8 k-points): 85 min on 60 vCPUs (AMD EPYC)."]}}